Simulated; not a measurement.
{"formula": "BaCaNiF7", "space_group": "P2_1/c", "property": "altermagnetism and spin splitting", "method": {"name": "r²SCAN+U (U = 2.4 eV on Ni)", "program": "dft", "known_error": "Its classing of a given order agreed with a second analysis for all 137 antiferromagnets in our tests, and r²SCAN overstated the largest splitting by 40% in the one metal that we set against photoemission (Yang et al., arXiv:2405.12575)."}, "notes": ["These values belong to the calculated collinear order, which may well not be the real one, and another order would have others.", "In the calculated order, spins are opposed in all of the Ni–Ni pairs at 5.01 Å and in none at 5.56 Å. The real crystal's pattern can be another.", "The remaining notes are on the crystal's structure and ground state.", "In our tests on five chlorides and bromides, the gap in r²SCAN with a U was up to 1.5 eV too narrow. We have tested no fluoride, whose gap may be several eV too narrow.", "r²SCAN+U can choose the wrong magnetic order, or give one to a crystal that really has none."], "caution": "Some of these results are doubtful; see the notes after them.", "values": {"is_altermagnet": true, "largest_spin_moment_within_a_sphere_μB": 0.91, "wave_type": "d", "mean_splitting_in_the_top_1_eV_of_filled_states_eV": 0.006, "mean_splitting_in_the_bottom_1_eV_of_empty_states_eV": 0.002, "largest_splitting_in_those_filled_states_eV": 0.051, "is_clearly_below_other_sorts_of_order": false, "best_other_order_less_best_altermagnet_meV_per_magnetic_atom": null}, "structure": {"cell": {"a": 5.556, "b": 10.859, "c": 9.206, "beta": 93.34}, "sites": [["Ba", "4e", 0.2237, 0.1565, 0.475], ["Ca", "4e", 0.2312, 0.575, 0.3677], ["Ni", "4e", 0.3064, 0.6584, 0.7017], ["F", "4e", 0.0256, 0.7429, 0.7839], ["F", "4e", 0.1247, 0.5227, 0.1433], ["F", "4e", 0.132, 0.5304, 0.613], ["F", "4e", 0.2347, 0.7448, 0.5407], ["F", "4e", 0.3878, 0.5639, 0.855], ["F", "4e", 0.4188, 0.1044, 0.9118], ["F", "4e", 0.5027, 0.7138, 0.2788]], "relaxed_in": "r²SCAN+U (U = 2.4 eV on Ni)", "starting_structure": "a calculated one from the Alexandria database"}, "ground_state": {"method": "r²SCAN+U", "program": "dft", "energy_above_hull_meV_per_atom": 40, "magnetic_order": "antiferromagnetic", "kind_of_order_is_decided_in_this_method": false}, "notes_on_the_results": {"notes": ["It is an altermagnet, of d-wave type. No translation or inversion takes one spin's atoms to the other's, but a twofold screw rotation does. So the two spins' bands are split, with a sign that changes across two surfaces through Γ. Of the orders that were searched, the best that isn't an altermagnet came out no higher than it. That compares the best order of each sort on the structure and k-points of the search's rougher runs, and so leaves out what each gains by relaxing. An order that alternates from cell to cell is no altermagnet. For each of the 7 distinct ways to double the cell, the one that is most like this order was also run, with no atom moved from this order's own relaxed structure. The lowest of those, which alternates across the (010) planes, lies within 0.5 meV per Ni of it, which is too close to rank.", "The splittings leave out spin–orbit coupling, and are between each band and the same band of the other spin at its k-point. A mean splitting is over a mesh of 251 k-points that is skewed to keep off the planes where symmetry allows no splitting. The largest splitting found in the top 1 eV of the filled states is 0.051 eV, between −1.00 and −0.95 eV from the valence top, at a point near k = (0.37, 0.24, 0.04). Bands are paired in order of energy, which understates a splitting where they cross. Here k is in the reciprocal axes of the conventional cell.", "The remaining notes are on the crystal's structure and ground state.", "The magnetic order is undecided, since the lowest states are too close to rank with confidence."]}, "run_times": {"this_property": ["r²SCAN+U single point with band energies (40 atoms, 72 k-points, bands at 125 k-points, spin-polarised): 4.5 min on 16 vCPUs (Intel Xeon).", "r²SCAN+U single point, 8 runs (spin-polarised): from 50 s (40 atoms, 32 k-points) to 1.8 min (80 atoms, 16 k-points) on 16 vCPUs (Intel Xeon), summing to 11 min.", "Together these used 4.1 vCPU-hours."]}}